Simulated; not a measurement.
{"formula": "NaInCl2F2", "space_group": "P2/c", "property": "band gap", "method": {"name": "HSE06, without phonons or spin–orbit coupling, but for the values that name the coupling", "program": "dft"}, "notes": ["Coordinates of k are in the reciprocal axes of the conventional cell."], "values": {"band_gap_eV": 4.97, "gap_type": "direct", "valence_top_at": "Γ", "conduction_bottom_at": "Γ", "least_direct_gap_eV": 4.97, "band_gap_with_spin_orbit_eV": 4.97}, "structure": {"cell": {"a": 5.834, "b": 6.506, "c": 6.379, "beta": 106.89}, "sites": [["Na", "2e", 0, 0.0521, 0.25], ["In", "2f", 0.5, 0.6656, 0.25], ["Cl", "4g", 0.257, 0.3688, 0.0172], ["F", "4g", 0.25, 0.1251, 0.586]], "relaxed_in": "r²SCAN", "starting_structure": "a calculated one, made by putting other elements into a structure from the Materials Project or the Crystallography Open Database and relaxing it with the learned potential PET-OMat"}, "ground_state": {"method": "r²SCAN", "program": "dft", "energy_above_hull_meV_per_atom": 43, "band_gap_eV": 4.14, "magnetic_order": "none"}, "notes_on_the_results": {"notes": ["The valence bands are as high at the zone-boundary point k = (0, 0.5, 0), to within 0.01 eV.", "Spin–orbit coupling doesn't change the gap in r²SCAN on this structure, and so is taken not to change HSE06's."], "on_the_method": {"known_error": "In our tests on ten ionic halides to which it gave 4 to 6 eV, HSE06 was 1.1 to 2.6 eV narrower than the measured band gap."}}, "run_times": {"this_property": ["HSE06 single point with band energies (12 atoms, 24 k-points, bands at 4 k-points): 30 s on 16 vCPUs (Intel Xeon).", "r²SCAN+SOC single point with band energies (12 atoms, 40 k-points, with a search for the band edges over many further k-points): 17 s on 16 vCPUs (Intel Xeon).", "Together these used 13 vCPU-minutes.", "Of these, the runs added for a study of the band edges with spin–orbit coupling (methods run: r²SCAN+SOC) used 4.5 vCPU-minutes.", "A calculation may also rest on runs that weren't added for it."]}}